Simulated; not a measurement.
{"formula": "NbO", "space_group": "Pm-3m", "property": "orbital make-up of the electronic states", "method": {"name": "r²SCAN, with Löwdin's projections of the states", "program": "our DFT code", "known_error": "In our tests on 61 crystals, our DFT code and VASP agreed within 0.05 eV on a centre and 1 point on a share nine times in ten, but another choice of orbitals often changes a share by 10 to 60% of itself, and typically moves a centre by 0.1 eV, or by 0.3 for an early metal's d and 0.7 for a metal's p."}, "notes": ["Our DFT code projects the states on free atoms' orbitals, made orthogonal by Löwdin's method, and our own script averages over energy, so counts and shares are approximate.", "A shell's centre is the mean energy of the middle 80% of its filled states, over all its element's atoms, and its marks are the means around their 10% and 90% points. Its count includes its share of the bonds, so a formally empty shell has one too.", "What a shell has below the lowest energy that is counted, as in the 2s bands of N, O and F, is left out, so its count can be short.", "Energies are from the Fermi level, and states are counted down to −12 eV. A shell may have gaps between its marks, so its centre is a mean and needn't be a level. Weight in a distant band can pull a mark far out, and the centre too.", "Densities of states are of both spins, and are converged to about 5%, except beside narrow peaks and in dips. Those at the Fermi level are averaged over about 0.1 eV, so beside a steep edge they take in its tail.", "The rest of the states lies in shells that aren't named, such as most elements' outer s, or in no orbital, as between the atoms. Most metals' empty p shells aren't projected on, so their neighbours' counts and shares take in part of that weight."], "structure": {"cell": {"a": 4.218}, "sites": [["Nb", "3c", 0, 0.5, 0.5], ["O", "3d", 0.5, 0, 0]], "relaxed_in": "r²SCAN", "starting_structure": "a measured one from the Crystallography Open Database"}, "values": {"filled_shells": {"Nb 4d": {"electrons_per_atom": 3.6, "centre_eV": -3.53, "lower_mark_eV": -8.2, "upper_mark_eV": -0.8}, "O 2p": {"electrons_per_atom": 4.8, "centre_eV": -6.97, "lower_mark_eV": -8.6, "upper_mark_eV": -5.1}}, "states_at_the_fermi_level_per_eV_per_atom": 0.35, "mean_states_per_eV_per_atom_in_ranges_from_the_fermi_level": {"−1.5 to 0 eV": 0.32, "−0.3 to 0 eV": 0.33, "0 to 0.3 eV": 0.38, "0 to 1.5 eV": 0.65}, "shares_at_the_fermi_level_percent": {"Nb 4d": 88, "O 2p": 5, "the rest": 7}, "states_at_the_fermi_level_per_eV_per_atom_of_its_element": {"Nb 4d": 0.61, "O 2p": 0.033}}, "ground_state": {"method": "r²SCAN", "program": "our DFT code", "energy_above_hull_meV_per_atom": 0, "magnetic_order": "none"}, "notes_on_the_results": {"notes": ["Within 1.5 eV of the Fermi level the density of states, per eV and atom and averaged over about 0.1 eV, is highest (0.97) at +0.85 eV. Within 1.5 eV of the Fermi level it is lowest (0.064) at −0.80 eV."]}, "run_times": {"this_property": ["Our DFT code, r²SCAN single point with density of states (6 atoms, 9×9×9 k-mesh, 16×16×16 k-mesh for the density of states): 7 s on 4 vCPUs (AMD EPYC)."]}}